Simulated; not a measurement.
{"formula": "TlSbTe2", "space_group": "R-3m", "property": "electronic permittivity and Born charges", "method": {"name": "HSE06 perturbation theory, with the ions held, on the structure from r²SCAN+rVV10", "program": "dft", "known_error": "In our tests of HSE06 on 19 crystals without moments, the electronic permittivity was typically 2% from the measured one, and at worst 35% too low."}, "notes": ["The indices and the reflectance, at normal incidence, hold well below the gap and above the vibrations, and the polarisability is by Clausius and Mossotti's relation. A single permittivity is a mean over directions, and the single index and the reflectance follow from the mean electronic permittivity. The principal indices are listed lowest first, and the birefringence is their spread.", "Tensors have x along a and y in the plane of a and b, and a Born tensor is that of the atom at its site's listed position, with a row for each direction of the field.", "The structure's stability wasn't tested in HSE06.", "The remaining notes are on the crystal's structure and ground state.", "The ground state's two gaps alone don't show whether spin–orbit coupling has inverted the bands.", "Without spin–orbit coupling, a narrow gap in r²SCAN+rVV10 of a compound of Sb, Te, Hg or Tl can be too wide as well as too narrow.", "With spin–orbit coupling a gap in r²SCAN+rVV10 is usually too narrow, unless the bands are inverted, so it needn't be nearer the real one than the gap without."], "caution": "Some of these results are doubtful; see the notes after them.", "values": {"electronic_permittivity": 28.0, "refractive_index": 5.29, "principal_refractive_indices": [5.083, 5.396, 5.396], "birefringence": 0.313, "reflectance_below_the_gap": 0.465, "electronic_polarisability_Å3_per_formula_unit": 28.6, "electronic_permittivity_tensor": [[29.1, 0, 0], [0, 29.1, 0], [0, 0, 25.8]], "born_charges_e": [{"site": "Tl", "mean": 3.18, "tensor": [[2.28, 0, 0], [0, 2.28, 0], [0, 0, 4.98]]}, {"site": "Sb", "mean": 7.98, "tensor": [[9.94, 0, 0], [0, 9.94, 0], [0, 0, 4.07]]}, {"site": "Te", "mean": -5.58, "tensor": [[-6.11, 0, 0], [0, -6.11, 0], [0, 0, -4.53]]}]}, "structure": {"cell": {"a": 4.438, "c": 23.419}, "sites": [["Tl", "3a", 0, 0, 0], ["Sb", "3b", 0, 0, 0.5], ["Te", "6c", 0, 0, 0.2402]], "relaxed_in": "r²SCAN+rVV10", "starting_structure": "a measured one from the Crystallography Open Database"}, "ground_state": {"method": "r²SCAN+rVV10", "program": "dft", "energy_above_hull_meV_per_atom": 0, "magnetic_order": "none"}, "notes_on_the_results": {"notes": ["The field's first k-mesh was too coarse, so HSE06's response is from a finer one.", "Where the gap without exact exchange is narrow or closed, as it is here, HSE06's electronic permittivity can be far off.", "Spin–orbit coupling more than halves the gap in r²SCAN+rVV10, so these values, which leave it out, may be far off.", "The remaining notes are on the crystal's structure and ground state.", "Learned potentials relaxed some other structures of this formula and put them higher, and DFT didn't calculate them, so one may still be lower."]}, "run_times": {"this_property": ["HSE06 single point (4 atoms, 64 k-points): 9 s on 16 vCPUs (AMD EPYC).", "HSE06 DFPT permittivity and Born charges with their ground state (4 atoms, 64 k-points): 4.5 min on 16 vCPUs (AMD EPYC).", "HSE06 DFPT permittivity and Born charges with their ground state (4 atoms, 256 k-points, 2,592-point k-mesh for the field's response in a reduced basis, 20,736-point k-mesh for the sum of the electric susceptibility, 3×3×3 k-mesh for the exact exchange in that response): 12 min on 32 vCPUs (AMD EPYC).", "Together these used 7.6 vCPU-hours."]}}